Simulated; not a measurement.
{"formula": "Sr6Ag5Zn", "space_group": "Cmmm", "property": "orbital make-up of the electronic states", "method": {"name": "r²SCAN, with Löwdin's projections of the states", "program": "our DFT code", "known_error": "In our tests on 61 crystals, our DFT code and VASP agreed within 0.05 eV on a centre and 1 point on a share nine times in ten, but another choice of orbitals often changes a share by 10 to 60% of itself, and typically moves a centre by 0.1 eV, or by 0.3 for an early metal's d and 0.7 for a metal's p."}, "notes": ["Our DFT code projects the states on free atoms' orbitals, made orthogonal by Löwdin's method, and our own script averages over energy, so counts and shares are approximate.", "A shell's centre is the mean energy of the middle 80% of its filled states, over all its element's atoms, and its marks are the means around their 10% and 90% points. Its count includes its share of the bonds, so a formally empty shell has one too.", "In our tests against measurement (in arXiv:1505.05245 and arXiv:2007.11150), r²SCAN put the d states of Zn and Cd 1.6 to 3.2 eV too high.", "Energies are from the Fermi level, and states are counted down to −12 eV, or −17 for Zn 3d. A shell may have gaps between its marks, so its centre is a mean and needn't be a level. Weight in a distant band can pull a mark far out, and the centre too.", "Densities of states are of both spins, and are converged to about 5%, except beside narrow peaks and in dips. Those at the Fermi level are averaged over about 0.1 eV, so beside a steep edge they take in its tail.", "The rest of the states lies in shells that aren't named, such as most elements' outer s, or in no orbital, as between the atoms. Most metals' empty p shells aren't projected on, so their neighbours' counts and shares take in part of that weight.", "The empty d shell of Sr is projected on for the shares, and not for the counts.", "The d shell of Sr is wide enough to take in part of the neighbours' states, so its weight at the Fermi level can be too high."], "values": {"filled_shells": {"Ag 4d": {"electrons_per_atom": 9.9, "centre_eV": -4.9, "lower_mark_eV": -5.1, "upper_mark_eV": -4.7}, "Zn 3d": {"electrons_per_atom": 10.0, "centre_eV": -7.25, "lower_mark_eV": -7.3, "upper_mark_eV": -7.2}}, "states_at_the_fermi_level_per_eV_per_atom": 0.84, "mean_states_per_eV_per_atom_in_ranges_from_the_fermi_level": {"−1.5 to 0 eV": 0.39, "−0.3 to 0 eV": 0.76, "0 to 0.3 eV": 0.77, "0 to 1.5 eV": 0.64}, "shares_at_the_fermi_level_percent": {"Sr 4d": 63, "Ag 4d": 2, "the rest": 35}, "states_at_the_fermi_level_per_eV_per_atom_of_its_element": {"Sr 4d": 1.06, "Ag 4d": 0.038, "Zn 3d": 0.006}}, "structure": {"cell": {"a": 5.523, "b": 16.572, "c": 7.748}, "sites": [["Sr", "4k", 0, 0, 0.2513], ["Sr", "8n", 0, 0.334, 0.2517], ["Ag", "2b", 0.5, 0, 0], ["Ag", "4i", 0, 0.1679, 0], ["Ag", "4j", 0, 0.1655, 0.5], ["Zn", "2c", 0.5, 0, 0.5]], "relaxed_in": "r²SCAN", "starting_structure": "a calculated one from the Alexandria database"}, "ground_state": {"method": "r²SCAN", "program": "our DFT code", "energy_above_hull_meV_per_atom": 60, "magnetic_order": "none"}, "notes_on_the_results": {"notes": ["Within 1.5 eV of the Fermi level the density of states, per eV and atom and averaged over about 0.1 eV, is highest (0.84) at the Fermi level. Within 1.5 eV of the Fermi level it is lowest (0.18) at −1.40 eV."]}, "run_times": {"this_property": ["Our DFT code, r²SCAN single point with density of states, 2 runs (12 atoms, 245 k-points, 1,521-point k-mesh for the density of states): 48 to 49 s each on 16 vCPUs (AMD EPYC).", "Of these, the runs added for the analysis of the shells (methods run: r²SCAN) used 13 vCPU-minutes.", "Of these, the runs added for the analysis of the Fermi level (methods run: r²SCAN) used 13 vCPU-minutes.", "A calculation may also rest on runs that weren't added for it."]}}